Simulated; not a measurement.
{"formula": "MgNbPtCu", "space_group": "F-43m", "property": "relaxed structure and formation energy", "method": {"name": "r²SCAN", "program": "dft", "known_error": "On alloys and other crystals with few anions or none in our tests, it missed measured formation enthalpies by 0.05 eV per atom and volumes by 1.5% on average. Its competing phases and elements may have used any of our builds. Put on one zero, their energies agreed within 0.13 meV per atom in nine of ten, but about one magnetic run in fifty ended in another state."}, "notes": ["A learned potential took the relaxation's first steps, and DFT finished it. No distortion of lower symmetry was looked for, except any that an order of spins or orbitals brings, so the crystal may be unstable against one.", "The values with spin–orbit coupling rest on a further run, with no atom moved. All the others leave it out.", "The hull is built from a list of measured and predicted phases of these elements, in the same method. Most of those were relaxed by a learned potential and then loosely by DFT, which in a few left the potential's cell as it was.", "In our tests the cohesive energies of 22 transition metals missed by 0.4 eV per atom on average, and a compound carries its elements' errors in proportion.", "The states at the Fermi level are averaged over about 0.1 eV.", "Our list of phases has no other structure of this formula, so none was compared."], "structure": {"cell": {"a": 6.293}, "sites": [["Mg", "4a", 0, 0, 0], ["Nb", "4b", 0.5, 0.5, 0.5], ["Pt", "4c", 0.25, 0.25, 0.25], ["Cu", "4d", 0.75, 0.75, 0.75]], "relaxed_in": "r²SCAN", "before_relaxation": {"source": "a calculated one from the Open Quantum Materials Database", "space_group": "F-43m", "cell": {"a": 6.329}, "sites": [["Mg", "4a", 0, 0, 0], ["Nb", "4b", 0.5, 0.5, 0.5], ["Pt", "4c", 0.25, 0.25, 0.25], ["Cu", "4d", 0.75, 0.75, 0.75]]}}, "values": {"formation_energy_eV_per_atom": -0.385, "energy_above_hull_meV_per_atom": 109, "cohesive_energy_eV_per_atom": 4.81, "band_gap_eV": 0.0, "states_at_fermi_level_per_eV_per_atom": 0.22, "unenhanced_sommerfeld_coefficient_mJ_per_K2_per_mol_of_atoms": 0.53, "density_g_per_cm3": 10.02, "volume_Å3_per_atom": 15.57, "magnetic_order": "none", "formation_energy_with_spin_orbit_eV_per_atom": -0.382, "band_gap_with_spin_orbit_eV": 0.0, "states_at_fermi_level_with_spin_orbit_per_eV_per_atom": 0.23, "dimensions_of_bonding": 3, "is_polar": false, "nearest_neighbours_Å": {"Mg–Pt": 2.72, "Nb–Cu": 2.72}, "neighbours": {"Mg": "4 Pt at 2.72 Å, 4 Cu at 2.72 Å and 6 Nb at 3.15 Å", "Nb": "4 Cu at 2.72 Å, 4 Pt at 2.72 Å and 6 Mg at 3.15 Å", "Pt": "4 Mg at 2.72 Å, 4 Nb at 2.72 Å and 6 Cu at 3.15 Å", "Cu": "4 Nb at 2.72 Å, 4 Mg at 2.72 Å and 6 Pt at 3.15 Å"}, "lowest_mixture_of_other_formulas": [{"formula": "Mg2PtCu3", "space_group": "R-3m", "share_of_atoms": 0.5, "formation_energy_eV_per_atom": -0.379, "structure_is_by_analogy": true}, {"formula": "Nb3Pt", "space_group": "Pm-3n", "share_of_atoms": 0.333, "formation_energy_eV_per_atom": -0.457, "structure_is_from": "the Materials Project"}, {"formula": "MgPt", "space_group": "P4/mmm", "share_of_atoms": 0.167, "formation_energy_eV_per_atom": -0.912, "structure_is_by_analogy": true}], "energy_above_that_mixture_meV_per_atom": 109}, "notes_on_the_results": {"notes": ["The formation energy is relative to hcp Mg, bcc Nb, fcc Pt and fcc Cu.", "No lower state came from starting with parallel or opposed spins.", "It has no gap, as the valence and conduction bands overlap, by at least 0.30 eV.", "With spin–orbit coupling it has no gap, as the valence and conduction bands overlap by at least 0.15 eV. Without it there is none, as they overlap by at least 0.30 eV. The two overlaps come from different k-points, so a change in them needn't all be the coupling's."]}, "run_times": {"relaxation_and_ground_state": ["The learned potential PET-MAD, first guess at the structure, which DFT may not use (4 atoms): 14 s on 4 vCPUs (AMD EPYC).", "r²SCAN single point, 7 runs: from 9 s (4 atoms, 8×8×8 k-mesh, light settings) to 29 s (8 atoms, 256 k-points, spin-polarised, light settings) on 4 vCPUs (Intel Xeon), summing to 1.9 min.", "r²SCAN relaxation, 2 runs (4 atoms, 4 steps): 10 s (9×9×9 k-mesh) and 40 s (15×15×15 k-mesh) on 4 vCPUs (Intel Xeon).", "r²SCAN single point with band energies, 3 runs (4 atoms, 9×9×9 k-mesh): from 8 s (bands at 16 k-points) to 20 s (bands at 378 k-points) on 4 vCPUs (Intel Xeon), summing to 42 s.", "r²SCAN single point with density of states (4 atoms, 13×13×13 k-mesh): 15 s on 4 vCPUs (Intel Xeon).", "r²SCAN+SOC single point with density of states (4 atoms, 13×13×13 k-mesh): 6 s on 16 vCPUs (AMD EPYC).", "r²SCAN+SOC single point with band energies (4 atoms, 13×13×13 k-mesh, bands at 11 k-points): 31 s on 4 vCPUs (Intel Xeon).", "Together these used 19 vCPU-minutes."]}}